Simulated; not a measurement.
{"formula": "Ge2TeSe", "space_group": "Pmc2_1", "property": "surface energy and band edges", "of": {"face": "(0 1 1)", "terminations": ["Ge, with Te at 0.50 Å beneath it as cut", "Se, with Ge at 0.18 Å beneath it as cut"]}, "method": {"name": "r²SCAN+rVV10 on a slab", "program": "dft"}, "notes": ["The cut breaks 9.8 Ge–Te (3.01 to 3.16 Å) and 2.0 Ge–Se (2.55 Å) bonds per nm², besides 7.8 Ge–Se (3.24 Å) contacts, for the two new faces together.", "The slab's two sides differ, so its energy and stress are their means, and any pair of numbers is in the order of the terminations.", "The slab is bare and stoichiometric. A learned potential (PET-OMat) chose its cut.", "The values leave out spin–orbit coupling."], "caution": "Some of these results are doubtful; see the notes after them.", "values": {"mean_surface_energy_J_per_m2": null, "ionisation_energy_eV": null, "electron_affinity_eV": null}, "structure": {"cell": {"a": 4.072, "b": 4.213, "c": 11.829}, "sites": [["Ge", "2a", 0, 0.0604, 0], ["Ge", "2b", 0.5, 0.4622, 0.2355], ["Te", "2a", 0, 0.0589, 0.7636], ["Se", "2b", 0.5, 0.4644, 0.0196]], "relaxed_in": "r²SCAN+rVV10", "starting_structure": "a calculated one from the Alexandria database", "slab": {"atoms": 40, "thickness_A": 19.8, "surface_cell": {"a": 4.07, "b": 12.56, "gamma": 90.0}}}, "ground_state": {"method": "r²SCAN+rVV10", "program": "dft", "energy_above_hull_meV_per_atom": 66, "magnetic_order": "none"}, "notes_on_the_results": {"notes": ["As cut, the slab has an electric field inside, from a polar cut or from charge that passes between its sides, and it wasn't relaxed. Another termination of this face needn't have one. Such a field tilts a slab's levels, and makes its energy depend on its thickness. So its figures are unreliable, and none is given as a value.", "The remaining notes are on the crystal's structure and ground state.", "In r²SCAN+rVV10, a gap as narrow as this crystal's is often half the real one, or less."], "on_the_method": {"known_error": "None applies, since it gives no value."}}, "run_times": {"this_property": ["The learned potential PET-OMat, first guess at the structure, which DFT may not use (8 atoms): 8 s on 4 vCPUs (AMD EPYC).", "The learned potential PET-OMat, screening and relaxations of candidate slabs, 5 runs (at most 128 atoms): from 23 s (1 face) to 3.5 min (13 faces) on 16 vCPUs (AMD EPYC), summing to 6.6 min.", "r²SCAN+rVV10 relaxation in a fixed cell, 8 runs (cell with vacuum): from 30 s (24 atoms, 12 k-points, 6 steps) to 1.8 min (40 atoms, 12 k-points, 9 steps) on 16 vCPUs (AMD EPYC), summing to 7.3 min.", "r²SCAN+rVV10 single point, 20 runs: from 11 s (16 atoms, 49 k-points, cell with vacuum) to 3.4 min (80 atoms, 35 k-points, cell with vacuum) on 16 vCPUs (AMD EPYC), summing to 14 min.", "r²SCAN+rVV10 single point, 8 runs: from 13 s (8 atoms, 147 k-points) to 39 s (24 atoms, 8 k-points, cell with vacuum) on 4 vCPUs (AMD EPYC), summing to 3.0 min.", "r²SCAN+rVV10 single point with band energies, 4 runs (cell with vacuum): from 74 s (40 atoms, 21 k-points, bands at 21 k-points) to 91 s (48 atoms, 15 k-points, bands at 18 k-points) on 16 vCPUs (AMD EPYC), summing to 5.6 min.", "r²SCAN+rVV10 single point with band energies (8 atoms, 96 k-points, bands at 1 k-point): 10 s on 4 vCPUs (AMD EPYC).", "HSE06 single point with band energies (8 atoms, 96 k-points, bands at 9 k-points): 48 s on 16 vCPUs (AMD EPYC).", "HSE06 single point, 4 runs (cell with vacuum): from 58 s (24 atoms, 8 k-points) to 2.0 min (32 atoms, 6 k-points) on 16 vCPUs (AMD EPYC), summing to 6.1 min.", "Together these used 11 vCPU-hours.", "These runs were for 7 cuts of its faces together."]}}